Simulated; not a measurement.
{"conductor": "Rh (fcc)", "space_group": "Fm-3m (225)", "shape": "a free-standing (110) film", "atoms_in_the_bare_cut's_repeat": "Rh5", "cover_on_the_upper_face": "O", "nominal_thickness_nm_at_r²SCAN's_lattice": 0.67, "series": ["The (110) films of Rh (fcc), with O on the upper face", "Covers on the 0.67 nm (110) film of Rh (fcc)"], "about": "The ballistic conductance counts the channels that are open along the current, with the atoms at rest. It's the most that this perfect periodic structure could pass, with ideal contacts, and isn't a resistivity: a real line conducts far less once it's longer than a mean free path, and roughness can scatter its surface's states most.", "method": "Plane-wave PAW DFT in VASP, in r²SCAN, PBEsol and RPBE, at 450 eV, with the datasets O and Rh_pv, about 13 Å of vacuum and no dipole correction. The structure is r²SCAN's, and in PBEsol and RPBE it's scaled evenly to that method's own bulk volume, without being relaxed again. The self-consistent run, which gives the work function, has a Gaussian smearing of 0.06 eV, and k-points that span 60 Å or more. In its fixed potential we took the bands and their slopes at 1836 k-points in r²SCAN, on a mesh that is 3 times as fine near the Fermi level. Our own script then continued each level linearly across its cell of that mesh, found the chemical potential at 300 K, and averaged the number of open channels over the electrons' energies. The bulk's values are calculated likewise, along the same direction. The nominal thickness is that of a layer that holds the conductor's atoms at the bulk's mean volume for an atom. The adsorption energy is over the bare film and half of a molecule of O2, at 0 K and with no zero-point energy, so a negative one binds. 1 fΩ m² is 10⁻¹⁵ Ω m², and one quantum is 77.5 µS.", "structure_found_by": "It's a flat cut through the crystal. It keeps r²SCAN's bulk lattice along its plane, in the shortest repeat. PBEsol relaxed all its atoms, both as cut and from a shaken start with no symmetry. The shaken one ended no lower, to within 4 meV, so r²SCAN then relaxed the other. Longer repeats and other packings weren't searched, so it needn't be the lowest form, and a real film might reconstruct or break up. One O atom in each repeat was then set on the upper face at 6 places in turn, and the whole film was shaken and relaxed in PBEsol. Those ended up to 0.81 eV apart, and r²SCAN relaxed the lowest, in any symmetry that it nearly had and that cost it no energy. It did the same for the next that was over 0.02 eV higher, and this is the lower of the two. Other coverages, other orders and starts beneath the face weren't tried. The cover has one atom in each repeat of the bare film, or 9.8 per nm². It's perfectly ordered, so it changes the bands but scatters nothing. Its atoms lie 2.7 Å apart, in rows that are 3.8 Å apart and run at 0° to [1-10] and 90° to [001]. r²SCAN's relaxation has 0.1 eV of smearing, and k-points that span 40 Å or more. With those it also tried a start with parallel moments and one with mixed signs. The cell is 0.005 eV lower with moments, so it was relaxed again with them, and the other methods start from those. Each method's final run also started from larger moments, whose state is taken, with no further relaxation, if it's over 3 meV lower. Another magnetic order may be lower still. The bare film, with which it's compared, is magnetic.", "tests": "Our sums gave free electrons' exact conductance within 1% in one, two and three dimensions, but they can miscount at a node or a small gap, usually upwards, unless the mesh there is very fine. Several metals' bulk conductances are within about 1% of those that a second code, our DFT code, gave by another method, and CoSi's and CuAl2's within 3%. A finer mesh moved most tested bulks' by at most about 1%. In seven films, of Cu, Ru, Mo, NiAl, MoP, CoSi and NbAs, a cutoff of 600 eV, 5 Å more vacuum, denser k-points or a finer mesh for the bands moved r²SCAN's conductance by at most 1.1%, its excess energy by 0.4% and its work function by 0.03 eV (0.7%). ", "lab_check": "The conductance hasn't been checked against measurements. The work functions missed our check, on 24 clean faces of ten elements, in films of 1.5 nm or more, against Derry, Kern and Worth's recommended values (as arXiv:1902.07811 quotes them). On average r²SCAN's were 0.28 eV (5.9%) off, PBEsol's 0.20 eV (4.2%) and RPBE's 0.41 eV (8.7%), mostly too low, where our mark was 5%. Their changes between faces were 38 to 43% off, against a mark of 35%, though about 89% had the right sign.", "doubts": ["Some of these results are doubtful; see the notes after them."], "results": {"r²SCAN": {"ballistic_conductance_along": {"[1-10]": {"in_quanta_of_2e2_over_h_per_nm_of_width": 10.4, "per_area_of_the_cross_section_per_fOhm_m2": 1.2, "the_bulk's_per_fOhm_m2": 2.31, "over_the_bulk's": 0.517, "over_the_bare_film's": 0.793, "quanta_with_the_chemical_potential_shifted_by_eV": {"-0.2": 13.0, "-0.1": 12.3, "+0.1": 11.2, "+0.2": 11.2}, "percent_in_the_up_spin": 43, "conductivity_over_the_bulk's_if_all_states_had_one_lifetime": 0.344}, "[001]": {"in_quanta_of_2e2_over_h_per_nm_of_width": 6.69, "per_area_of_the_cross_section_per_fOhm_m2": 0.771, "the_bulk's_per_fOhm_m2": 2.38, "over_the_bulk's": 0.324, "over_the_bare_film's": 0.511, "quanta_with_the_chemical_potential_shifted_by_eV": {"-0.2": 7.49, "-0.1": 7.53, "+0.1": 8.4, "+0.2": 8.74}, "percent_in_the_up_spin": 48, "conductivity_over_the_bulk's_if_all_states_had_one_lifetime": 0.119}}, "density_of_states_at_the_chemical_potential_per_eV_and_atom_of_the_conductor": 1.29, "the_bulk's_density_of_states": 1.23, "mean_of_the_two_faces'_work_functions_eV": 4.74, "adsorption_energy_eV_per_atom": -1.61, "moments_in_the_atoms'_spheres_muB": {"least": 0.02, "most": 0.28, "sum": 1.0}}, "PBEsol": {"lengths_scaled_by": 0.9935, "ballistic_conductance_along": {"[1-10]": {"in_quanta_of_2e2_over_h_per_nm_of_width": 13.0, "per_area_of_the_cross_section_per_fOhm_m2": 1.51, "the_bulk's_per_fOhm_m2": 2.33, "over_the_bulk's": 0.649, "over_the_bare_film's": 0.825, "quanta_with_the_chemical_potential_shifted_by_eV": {"-0.2": 13.5, "-0.1": 12.7, "+0.1": 10.7, "+0.2": 10.1}, "conductivity_over_the_bulk's_if_all_states_had_one_lifetime": 0.364}, "[001]": {"in_quanta_of_2e2_over_h_per_nm_of_width": 8.96, "per_area_of_the_cross_section_per_fOhm_m2": 1.04, "the_bulk's_per_fOhm_m2": 2.39, "over_the_bulk's": 0.434, "over_the_bare_film's": 0.666, "quanta_with_the_chemical_potential_shifted_by_eV": {"-0.2": 8.81, "-0.1": 8.17, "+0.1": 8.34, "+0.2": 8.16}, "conductivity_over_the_bulk's_if_all_states_had_one_lifetime": 0.141}}, "density_of_states_at_the_chemical_potential_per_eV_and_atom_of_the_conductor": 1.81, "the_bulk's_density_of_states": 1.24, "mean_of_the_two_faces'_work_functions_eV": 4.83, "adsorption_energy_eV_per_atom": -1.73, "moments_in_the_atoms'_spheres_muB": "none"}, "RPBE": {"lengths_scaled_by": 1.0128, "ballistic_conductance_along": {"[1-10]": {"in_quanta_of_2e2_over_h_per_nm_of_width": 12.7, "per_area_of_the_cross_section_per_fOhm_m2": 1.45, "the_bulk's_per_fOhm_m2": 2.26, "over_the_bulk's": 0.64, "over_the_bare_film's": 0.856, "quanta_with_the_chemical_potential_shifted_by_eV": {"-0.2": 13.4, "-0.1": 12.4, "+0.1": 9.94, "+0.2": 10.1}, "conductivity_over_the_bulk's_if_all_states_had_one_lifetime": 0.359}, "[001]": {"in_quanta_of_2e2_over_h_per_nm_of_width": 8.71, "per_area_of_the_cross_section_per_fOhm_m2": 0.991, "the_bulk's_per_fOhm_m2": 2.33, "over_the_bulk's": 0.426, "over_the_bare_film's": 0.654, "quanta_with_the_chemical_potential_shifted_by_eV": {"-0.2": 8.24, "-0.1": 7.6, "+0.1": 7.81, "+0.2": 8.19}, "conductivity_over_the_bulk's_if_all_states_had_one_lifetime": 0.141}}, "density_of_states_at_the_chemical_potential_per_eV_and_atom_of_the_conductor": 2.02, "the_bulk's_density_of_states": 1.38, "mean_of_the_two_faces'_work_functions_eV": 4.63, "adsorption_energy_eV_per_atom": -1.22, "moments_in_the_atoms'_spheres_muB": "none"}}, "agreement_on_the_conductance_per_area": {"[1-10]": {"range_across_methods_as_percent_of_their_mean": 23, "it_is": "below the bulk's in every method"}, "[001]": {"range_across_methods_as_percent_of_their_mean": 29, "it_is": "below the bulk's in every method"}}, "inside_the_film": {"about": "In r²SCAN. The shares of the conductance along [1-10] weigh each state by its projections on the atoms' spheres, which favour d orbitals.", "layers": 5, "spacings_of_the_top_layers_in_the_bulk_and_here_A": [[1.345, 1.298], [1.345, 1.416], [1.345, 1.295]], "the_cover": {"atoms_per_nm2": 9.8, "height_over_the_conductor's_highest_atom_A": 0.61, "bonds_within_1.25_times_its_shortest_A": {"Rh": [1.98, 1.98, 2.0]}, "percent_of_the_conductance": 2.5}, "percent_of_the_conductance_by_layer_from_the_top": [["Rh", 18.4], ["Rh", 17.5], ["Rh", 17.3], ["Rh", 22.2], ["Rh", 22.1]]}, "structure_in_r²SCAN": {"repeat_A": [[2.6902, 0.0, 0.0], [0.0, 3.8045, 0.0]], "currents'_directions": {"[1-10]": [1.0, 0.0, 0.0], "[001]": [0.0, 1.0, 0.0]}, "atoms_A": [["Rh", 0.009, -0.018, 7.616], ["Rh", 1.354, 1.866, 8.844], ["Rh", 0.009, -0.049, 10.139], ["Rh", 1.354, 1.943, 11.554], ["Rh", 0.009, 0.017, 12.852], ["O", 1.354, 1.334, 13.459]], "their_moments_muB": [0.22, 0.17, 0.08, 0.12, 0.21, 0.02]}, "notes_on_the_results": {"doubts": ["It has moments in r²SCAN, unlike the bulk in these runs. r²SCAN tends to overestimate a metal's moments, so they may be too large or spurious.", "The methods differ by over half on the largest moment, which is part of their spread."]}, "run_times": ["r²SCAN relaxation of a bulk crystal, in VASP, 2 runs (1 atoms): 15 to 30 s each on 16 vCPUs (AMD EPYC).", "r²SCAN bands of a bulk crystal, in VASP (1 atoms): 231 s on 16 vCPUs (Intel Xeon).", "PBEsol relaxation of a bulk crystal, in VASP, 2 runs (1 atoms): 5 to 12 s each on 16 vCPUs (AMD EPYC).", "PBEsol bands of a bulk crystal, in VASP (1 atoms): 99 s on 16 vCPUs (AMD EPYC).", "RPBE relaxation of a bulk crystal, in VASP, 2 runs (1 atoms): 14 to 16 s each on 16 vCPUs (AMD EPYC).", "RPBE bands of a bulk crystal, in VASP (1 atoms): 103 s on 16 vCPUs (AMD EPYC).", "PBEsol relaxation of a film, in VASP, 10 runs (5 to 6 atoms): 26 to 683 s each on 16 vCPUs (AMD EPYC, Intel Xeon).", "r²SCAN relaxation of a film, in VASP, 5 runs (5 to 6 atoms): 395 to 726 s each on 16 vCPUs (AMD EPYC, Intel Xeon).", "r²SCAN single point of a film, in VASP, 9 runs (5 to 6 atoms): 308 to 922 s each on 16 vCPUs (AMD EPYC, Intel Xeon).", "r²SCAN bands of a film, in VASP, 2 runs (5 to 6 atoms): 5,647 to 6,009 s each on 16 vCPUs (AMD EPYC, Intel Xeon).", "r²SCAN single point of a bulk crystal, in VASP (1 atoms): 80 s on 16 vCPUs (AMD EPYC).", "PBEsol bands of a film, in VASP, 2 runs (5 to 6 atoms): 3,235 to 3,553 s each on 16 vCPUs (AMD EPYC, Intel Xeon).", "PBEsol single point of a film, in VASP, 3 runs (5 to 6 atoms): 141 to 226 s each on 16 vCPUs (AMD EPYC).", "PBEsol single point of a bulk crystal, in VASP (1 atoms): 42 s on 16 vCPUs (Intel Xeon).", "RPBE bands of a film, in VASP, 2 runs (5 to 6 atoms): 2,378 to 4,290 s each on 16 vCPUs (AMD EPYC, Intel Xeon).", "RPBE single point of a film, in VASP, 3 runs (5 to 6 atoms): 208 to 356 s each on 16 vCPUs (AMD EPYC, Intel Xeon).", "RPBE single point of a bulk crystal, in VASP (1 atoms): 30 s on 16 vCPUs (AMD EPYC).", "r²SCAN relaxation of a molecule, in VASP, 2 runs (2 atoms): 24 to 63 s each on 16 vCPUs (AMD EPYC).", "r²SCAN single point of a molecule, in VASP (2 atoms): 34 s on 16 vCPUs (AMD EPYC).", "PBEsol relaxation of a molecule, in VASP, 2 runs (2 atoms): 14 to 30 s each on 16 vCPUs (AMD EPYC).", "PBEsol single point of a molecule, in VASP (2 atoms): 14 s on 16 vCPUs (AMD EPYC).", "RPBE relaxation of a molecule, in VASP, 2 runs (2 atoms): 17 to 28 s each on 16 vCPUs (AMD EPYC).", "RPBE single point of a molecule, in VASP (2 atoms): 13 s on 16 vCPUs (AMD EPYC)."]}